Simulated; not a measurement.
{"formula": "Ba2SrIn2As4", "space_group": "C2/m", "property": "electronic permittivity and Born charges", "method": {"name": "HSE06 perturbation theory, with the ions held, on the structure from r²SCAN+rVV10", "program": "dft", "known_error": "In our tests of HSE06 on 19 crystals without moments, the electronic permittivity was typically 2% from the measured one, and at worst 35% too low."}, "notes": ["The indices and the reflectance, at normal incidence, hold well below the gap and above the vibrations, and the polarisability is by Clausius and Mossotti's relation. A single permittivity is a mean over directions, and the single index and the reflectance follow from the mean electronic permittivity. The principal indices are listed lowest first, and the birefringence is their spread.", "Tensors have x along a and y in the plane of a and b, and a Born tensor is that of the atom at its site's listed position, with a row for each direction of the field. An element's sites are numbered in the structure's order.", "The structure's stability wasn't tested in HSE06."], "caution": "Some of these results are doubtful; see the notes after them.", "values": {"electronic_permittivity": 10.0, "refractive_index": 3.17, "principal_refractive_indices": [2.966, 3.2, 3.324], "birefringence": 0.358, "reflectance_below_the_gap": 0.27, "electronic_polarisability_Å3_per_formula_unit": 48.1, "electronic_permittivity_tensor": [[9.4, 0, 1.0], [0, 10.2, 0], [1.0, 0, 10.4]], "born_charges_e": [{"site": "Ba", "mean": 2.86, "tensor": [[2.57, 0, 0.34], [0, 2.75, 0], [0.44, 0, 3.28]]}, {"site": "Sr", "mean": 2.18, "tensor": [[2.88, 0, -0.52], [0, 2.21, 0], [-0.94, 0, 1.44]]}, {"site": "In", "mean": 2.23, "tensor": [[2.57, 0, 0.32], [0, 2.84, 0], [0.99, 0, 1.28]]}, {"site": "As1", "mean": -3.24, "tensor": [[-3.29, 0, 0.08], [0, -3.65, 0], [-0.38, 0, -2.78]]}, {"site": "As2", "mean": -2.94, "tensor": [[-3.28, 0, -0.48], [0, -3.04, 0], [-0.57, 0, -2.5]]}]}, "structure": {"cell": {"a": 16.618, "b": 4.342, "c": 7.875, "beta": 109.09}, "sites": [["Ba", "4i", 0.1242, 0, 0.5487], ["Sr", "2a", 0, 0, 0], ["In", "4i", 0.332, 0, 0.0136], ["As", "4i", 0.214, 0, 0.2047], ["As", "4i", 0.4771, 0, 0.2695]], "relaxed_in": "r²SCAN+rVV10", "starting_structure": "a calculated one from the Alexandria database"}, "ground_state": {"method": "r²SCAN+rVV10", "program": "dft", "energy_above_hull_meV_per_atom": 14, "magnetic_order": "none"}, "notes_on_the_results": {"notes": ["Where the gap without exact exchange is narrow or closed, as it is here, HSE06's electronic permittivity can be far off.", "The remaining notes are on the crystal's structure and ground state.", "In r²SCAN+rVV10, a gap as narrow as this crystal's is often half the real one, or less."]}, "run_times": {"this_property": ["HSE06 single point (9 atoms, 36 k-points): 32 s on 16 vCPUs (Intel Xeon).", "HSE06 DFPT permittivity and Born charges with their ground state (9 atoms, 36 k-points, 1,024-point k-mesh for the field's response in a reduced basis, 3,120-point k-mesh for the sum of the electric susceptibility, 12-point k-mesh for the exact exchange in that response): 48 min on 32 vCPUs (Intel Xeon).", "Together these used 26 vCPU-hours."]}}